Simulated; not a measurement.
{"formula": "Cs2CaH4", "space_group": "I4/mmm", "property": "spin–orbit splittings at the band edges", "method": {"name": "r²SCAN with spin–orbit coupling", "program": "dft", "known_error": "In our tests on 11 semiconductors with no atom heavier than tellurium, r²SCAN's split-off energies were typically 5% under the measured ones (in Carrier and Wei, arXiv:cond-mat/0403409), while its gaps are usually too narrow, and its spin splittings have had only one test against measurement (Sakano et al., arXiv:1205.3005)."}, "notes": ["The bands, and so the gap, were made self-consistent with spin–orbit coupling, with no atom moved.", "The crystal has an inversion, which with time reversal keeps every level twofold, so no band's spins are split.", "Coordinates of k are in the reciprocal axes of the conventional cell.", "The remaining notes are on the crystal's structure and ground state.", "The gap in r²SCAN is typically 20 to 30% too narrow, by our tests."], "structure": {"cell": {"a": 4.59, "c": 15.526}, "sites": [["Cs", "4e", 0, 0, 0.352], ["Ca", "2a", 0, 0, 0], ["H", "4c", 0, 0.5, 0], ["H", "4e", 0, 0, 0.1481]], "relaxed_in": "r²SCAN", "starting_structure": "a calculated one from the Materials Project"}, "values": {"r²SCAN_gap_without_the_coupling_eV": 3.45, "r²SCAN_gap_with_the_coupling_eV": 3.45, "valence_top_at": "zone-boundary point k = (0.5, 0, 0.5)", "conduction_bottom_at": "near k = (0.5, 0, 0)", "valence_spin_splitting_meV": 0, "valence_spin_splitting_coefficient_α_eV_Å": 0, "conduction_spin_splitting_meV": 0, "conduction_spin_splitting_coefficient_α_eV_Å": 0}, "ground_state": {"method": "r²SCAN", "program": "dft", "energy_above_hull_meV_per_atom": 0, "magnetic_order": "none"}, "notes_on_the_results": {"notes": ["Without the coupling, neither edge is a threefold level that lies clear of the other bands, so no split-off energy is given."]}, "run_times": {"this_property": ["r²SCAN+SOC single point with band energies (7 atoms, 75 k-points, with a search for the band edges over many further k-points): 5 s on 16 vCPUs (AMD EPYC)."]}}